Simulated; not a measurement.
{"series": "A free film of monoclinic (P2₁/c) ZrO2 with (111) faces, 5 layers of cations thick, bare", "what_changes": "the strain", "about": "These values are gathered from the members' own records, and the series may have further members that aren't given here. A pair of members is compared in the methods that have both. The methods disagree on it if two put it in opposite orders, each by more than any stated margin, and it's otherwise too close to tell if one is within that margin. Signs are counted likewise. A percentage is null where the mean size is within the margin. Agreement between methods doesn't show that they're right.", "quantities": [{"quantity": "the mean surface energy of its two faces, in J/m²", "methods_and_checks": ["Single points, in VASP unless another code is named, on r²SCAN+rVV10 structures that the learned potential PET-MAD searched, at 0 K with static nuclei. One-shot HSE06 is HSE06's energy and levels on r²SCAN+rVV10's orbitals, without self-consistency. r²SCAN+rVV10's bare surface energies, as means over Wulff shapes, against 17 measured on oxides, nearly all by calorimetry on powders: 28% off on average (our mark is 25%), and 7 are too large in size; the changes between them are 79% off (mark 50%), and 37 of 49 go the right way. This missed our marks. The measurements disagree too: monoclinic ZrO2 has 3.45 J/m² by its heat of solution (Radha et al., 2009), and 1.93 by that of adsorbing water (Drazin and Castro, 2015). r²SCAN+rVV10's shifts of the outer atoms, against 18 from diffraction on TiO2, Al2O3, MgO and ZnO: 64% off on average (our mark is 40%), and 12 are too large in size; 16 of 18 have the right sign. This missed our marks. A search with twice the effort, from another seed, found a lower form, by over 0.02 J/m², in 0 of 40 bare films that keep their phase. The largest gain was 0.00 J/m², or 0% of their mean surface energy. The records give the forms so found, but a film with no such start may have missed as much."], "members": [{"member": "at -3% biaxial strain", "note": "It may be partway to the tetragonal (P4₂/nmc) phase, whose crystal, turned and evenly strained, fits its middle better than its own does: the atoms are a root-mean-square 0.26 Å off, against 0.31.", "r²SCAN+rVV10": 1.446, "r²SCAN": 1.205, "PBEsol": 1.191, "LDA": 1.456, "one-shot HSE06": 1.113, "PBEsol in Quantum ESPRESSO": 1.207}, {"member": "at -1.5% biaxial strain", "r²SCAN+rVV10": 1.519, "r²SCAN": 1.284, "PBEsol": 1.23, "LDA": 1.472, "one-shot HSE06": 1.177}, {"member": "at its crystal's own lattice", "r²SCAN+rVV10": 1.564, "r²SCAN": 1.34, "PBEsol": 1.283, "LDA": 1.519, "one-shot HSE06": 1.242}, {"member": "at +1.5% biaxial strain", "r²SCAN+rVV10": 1.609, "r²SCAN": 1.394, "PBEsol": 1.333, "LDA": 1.564, "one-shot HSE06": 1.302}, {"member": "at +3% biaxial strain", "r²SCAN+rVV10": 1.642, "r²SCAN": 1.431, "PBEsol": 1.363, "LDA": 1.591, "one-shot HSE06": 1.335}, {"member": "with its lattice free", "r²SCAN+rVV10": 1.503, "r²SCAN": 1.291, "PBEsol": 1.215, "LDA": 1.41, "one-shot HSE06": 1.171}], "agreement": {"margin": 0.02, "all methods": {"on_each_member's_sign": {"agree": 6, "disagree": 0}, "on_each_pair's_order": {"agree": 12, "disagree": 1, "too_close_to_tell": 2}}, "r²SCAN against r²SCAN+rVV10": {"on_each_member's_sign": {"agree": 6, "disagree": 0}, "on_each_pair's_order": {"agree": 14, "disagree": 0, "too_close_to_tell": 1}, "mean_difference": -0.223, "mean_absolute_difference_as_percent_of_the_mean_size": 14.4, "mean_absolute_difference_in_changes_between_members_as_percent_of_their_mean_size": 17.0}, "PBEsol against r²SCAN+rVV10": {"on_each_member's_sign": {"agree": 6, "disagree": 0}, "on_each_pair's_order": {"agree": 14, "disagree": 0, "too_close_to_tell": 1}, "mean_difference": -0.278, "mean_absolute_difference_as_percent_of_the_mean_size": 18.0, "mean_absolute_difference_in_changes_between_members_as_percent_of_their_mean_size": 15.5}, "LDA against r²SCAN+rVV10": {"on_each_member's_sign": {"agree": 6, "disagree": 0}, "on_each_pair's_order": {"agree": 12, "disagree": 1, "too_close_to_tell": 2}, "mean_difference": -0.0452, "mean_absolute_difference_as_percent_of_the_mean_size": 3.1, "mean_absolute_difference_in_changes_between_members_as_percent_of_their_mean_size": 39.8}, "one-shot HSE06 against r²SCAN+rVV10": {"on_each_member's_sign": {"agree": 6, "disagree": 0}, "on_each_pair's_order": {"agree": 14, "disagree": 0, "too_close_to_tell": 1}, "mean_difference": -0.324, "mean_absolute_difference_as_percent_of_the_mean_size": 20.9, "mean_absolute_difference_in_changes_between_members_as_percent_of_their_mean_size": 19.6}}}, {"quantity": "the film's energy over the compound's usual crystal, in meV per cation", "methods_and_checks": ["Single points, in VASP unless another code is named, on r²SCAN+rVV10 structures that the learned potential PET-MAD searched, at 0 K with static nuclei. One-shot HSE06 is HSE06's energy and levels on r²SCAN+rVV10's orbitals, without self-consistency. r²SCAN+rVV10's bare surface energies, as means over Wulff shapes, against 17 measured on oxides, nearly all by calorimetry on powders: 28% off on average (our mark is 25%), and 7 are too large in size; the changes between them are 79% off (mark 50%), and 37 of 49 go the right way. This missed our marks. The measurements disagree too: monoclinic ZrO2 has 3.45 J/m² by its heat of solution (Radha et al., 2009), and 1.93 by that of adsorbing water (Drazin and Castro, 2015). r²SCAN+rVV10's shifts of the outer atoms, against 18 from diffraction on TiO2, Al2O3, MgO and ZnO: 64% off on average (our mark is 40%), and 12 are too large in size; 16 of 18 have the right sign. This missed our marks. A search with twice the effort, from another seed, found a lower form, by over 0.02 J/m², in 0 of 40 bare films that keep their phase. The largest gain was 0.00 J/m², or 0% of their mean surface energy. The records give the forms so found, but a film with no such start may have missed as much."], "members": [{"member": "at -3% biaxial strain", "note": "It may be partway to the tetragonal (P4₂/nmc) phase, whose crystal, turned and evenly strained, fits its middle better than its own does: the atoms are a root-mean-square 0.26 Å off, against 0.31.", "r²SCAN+rVV10": 483.8, "r²SCAN": 427.7, "PBEsol": 403.2, "LDA": 450.9, "one-shot HSE06": 392.9}, {"member": "at -1.5% biaxial strain", "r²SCAN+rVV10": 470.3, "r²SCAN": 406.7, "PBEsol": 380.9, "LDA": 438.6, "one-shot HSE06": 370.5}, {"member": "at its crystal's own lattice", "r²SCAN+rVV10": 482.4, "r²SCAN": 413.4, "PBEsol": 395.6, "LDA": 468.5, "one-shot HSE06": 383.1}, {"member": "at +1.5% biaxial strain", "r²SCAN+rVV10": 525.9, "r²SCAN": 451.4, "PBEsol": 439.7, "LDA": 528.1, "one-shot HSE06": 426.9}, {"member": "at +3% biaxial strain", "r²SCAN+rVV10": 593.8, "r²SCAN": 513.1, "PBEsol": 504.5, "LDA": 609.2, "one-shot HSE06": 491.3}, {"member": "with its lattice free", "r²SCAN+rVV10": 463.6, "r²SCAN": 398.3, "PBEsol": 374.6, "LDA": 434.7, "one-shot HSE06": 361.1}], "agreement": {"margin": 3.0, "all methods": {"on_each_member's_sign": {"agree": 6, "disagree": 0}, "on_each_pair's_order": {"agree": 14, "disagree": 1}}, "r²SCAN against r²SCAN+rVV10": {"on_each_member's_sign": {"agree": 6, "disagree": 0}, "on_each_pair's_order": {"agree": 14, "disagree": 0, "too_close_to_tell": 1}, "mean_difference": -68.2, "mean_absolute_difference_as_percent_of_the_mean_size": 13.6, "mean_absolute_difference_in_changes_between_members_as_percent_of_their_mean_size": 19.5}, "PBEsol against r²SCAN+rVV10": {"on_each_member's_sign": {"agree": 6, "disagree": 0}, "on_each_pair's_order": {"agree": 14, "disagree": 0, "too_close_to_tell": 1}, "mean_difference": -86.9, "mean_absolute_difference_as_percent_of_the_mean_size": 17.3, "mean_absolute_difference_in_changes_between_members_as_percent_of_their_mean_size": 6.8}, "LDA against r²SCAN+rVV10": {"on_each_member's_sign": {"agree": 6, "disagree": 0}, "on_each_pair's_order": {"agree": 14, "disagree": 0, "too_close_to_tell": 1}, "mean_difference": -15.0, "mean_absolute_difference_as_percent_of_the_mean_size": 4.1, "mean_absolute_difference_in_changes_between_members_as_percent_of_their_mean_size": 43.7}, "one-shot HSE06 against r²SCAN+rVV10": {"on_each_member's_sign": {"agree": 6, "disagree": 0}, "on_each_pair's_order": {"agree": 14, "disagree": 0, "too_close_to_tell": 1}, "mean_difference": -99.0, "mean_absolute_difference_as_percent_of_the_mean_size": 19.7, "mean_absolute_difference_in_changes_between_members_as_percent_of_their_mean_size": 8.4}}}, {"quantity": "the film's gap, in eV", "methods_and_checks": ["Single points, in VASP unless another code is named, on r²SCAN+rVV10 structures that the learned potential PET-MAD searched, at 0 K with static nuclei. One-shot HSE06 is HSE06's energy and levels on r²SCAN+rVV10's orbitals, without self-consistency. The crystals' ionisation energies in HSE06, one-shot or self-consistent, against 9 from photoemission on oxides and GaN: 7% off on average (our mark is 10%), and 3 are too large in size; the changes between them are 71% off (mark 50%), and 24 of 27 go the right way. This missed our marks. A search with twice the effort, from another seed, found a lower form, by over 0.02 J/m², in 0 of 40 bare films that keep their phase. The largest gain was 0.00 J/m², or 0% of their mean surface energy. The records give the forms so found, but a film with no such start may have missed as much. One-shot gaps are wider than self-consistent ones by 10% in TiO2, 32% in CeO2, and within 5% of them in our other compounds that had both."], "members": [{"member": "at -3% biaxial strain", "note": "It may be partway to the tetragonal (P4₂/nmc) phase, whose crystal, turned and evenly strained, fits its middle better than its own does: the atoms are a root-mean-square 0.26 Å off, against 0.31.", "r²SCAN+rVV10": 4.51, "one-shot HSE06": 5.72}, {"member": "at -1.5% biaxial strain", "r²SCAN+rVV10": 4.25, "one-shot HSE06": 5.44}, {"member": "at its crystal's own lattice", "r²SCAN+rVV10": 4.23, "one-shot HSE06": 5.42}, {"member": "at +1.5% biaxial strain", "r²SCAN+rVV10": 4.21, "one-shot HSE06": 5.41}, {"member": "at +3% biaxial strain", "r²SCAN+rVV10": 4.19, "one-shot HSE06": 5.41}, {"member": "with its lattice free", "r²SCAN+rVV10": 4.28, "one-shot HSE06": 5.5}], "agreement": {"margin": 0.05, "one-shot HSE06 against r²SCAN+rVV10": {"on_each_member's_sign": {"agree": 6, "disagree": 0}, "on_each_pair's_order": {"agree": 7, "disagree": 0, "too_close_to_tell": 8}, "mean_difference": 1.2, "mean_absolute_difference_as_percent_of_the_mean_size": 28.2, "mean_absolute_difference_in_changes_between_members_as_percent_of_their_mean_size": 13.7}}}, {"quantity": "the crystal's ionisation energy through the film's faces, as their mean, in eV", "methods_and_checks": ["Single points, in VASP unless another code is named, on r²SCAN+rVV10 structures that the learned potential PET-MAD searched, at 0 K with static nuclei. One-shot HSE06 is HSE06's energy and levels on r²SCAN+rVV10's orbitals, without self-consistency. The crystals' ionisation energies in HSE06, one-shot or self-consistent, against 9 from photoemission on oxides and GaN: 7% off on average (our mark is 10%), and 3 are too large in size; the changes between them are 71% off (mark 50%), and 24 of 27 go the right way. This missed our marks. A search with twice the effort, from another seed, found a lower form, by over 0.02 J/m², in 0 of 40 bare films that keep their phase. The largest gain was 0.00 J/m², or 0% of their mean surface energy. The records give the forms so found, but a film with no such start may have missed as much. One-shot gaps are wider than self-consistent ones by 10% in TiO2, 32% in CeO2, and within 5% of them in our other compounds that had both."], "members": [{"member": "at -3% biaxial strain", "note": "It may be partway to the tetragonal (P4₂/nmc) phase, whose crystal, turned and evenly strained, fits its middle better than its own does: the atoms are a root-mean-square 0.26 Å off, against 0.31.", "r²SCAN+rVV10": 7.56, "one-shot HSE06": 8.3}, {"member": "at -1.5% biaxial strain", "r²SCAN+rVV10": 7.37, "one-shot HSE06": 8.11}, {"member": "at its crystal's own lattice", "r²SCAN+rVV10": 7.2, "one-shot HSE06": 7.93}, {"member": "at +1.5% biaxial strain", "r²SCAN+rVV10": 7.08, "one-shot HSE06": 7.81}, {"member": "at +3% biaxial strain", "r²SCAN+rVV10": 7.02, "one-shot HSE06": 7.74}, {"member": "with its lattice free", "r²SCAN+rVV10": 7.19, "one-shot HSE06": 7.92}], "agreement": {"margin": 0.05, "one-shot HSE06 against r²SCAN+rVV10": {"on_each_member's_sign": {"agree": 6, "disagree": 0}, "on_each_pair's_order": {"agree": 14, "disagree": 0, "too_close_to_tell": 1}, "mean_difference": 0.732, "mean_absolute_difference_as_percent_of_the_mean_size": 10.1, "mean_absolute_difference_in_changes_between_members_as_percent_of_their_mean_size": 3.6}}}, {"quantity": "the mean surface stress, in N/m", "methods_and_checks": ["Single points, in VASP unless another code is named, on r²SCAN+rVV10 structures that the learned potential PET-MAD searched, at 0 K with static nuclei. One-shot HSE06 is HSE06's energy and levels on r²SCAN+rVV10's orbitals, without self-consistency. It hasn't been checked against measurements. A search with twice the effort, from another seed, found a lower form, by over 0.02 J/m², in 0 of 40 bare films that keep their phase. The largest gain was 0.00 J/m², or 0% of their mean surface energy. The records give the forms so found, but a film with no such start may have missed as much."], "members": [{"member": "at -3% biaxial strain", "note": "It may be partway to the tetragonal (P4₂/nmc) phase, whose crystal, turned and evenly strained, fits its middle better than its own does: the atoms are a root-mean-square 0.26 Å off, against 0.31.", "r²SCAN+rVV10": 5.78}, {"member": "at -1.5% biaxial strain", "r²SCAN+rVV10": 2.97}, {"member": "at its crystal's own lattice", "r²SCAN+rVV10": 3.11}, {"member": "at +1.5% biaxial strain", "r²SCAN+rVV10": 3.03}, {"member": "at +3% biaxial strain", "r²SCAN+rVV10": 2.36}]}]}